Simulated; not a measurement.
{"formula": "LiMnO2", "space_group": "Pmmn", "property": "magnetocrystalline anisotropy and orbital moments", "method": {"name": "r²SCAN with spin–orbit coupling, in the projected form, by second variation", "program": "dft", "known_error": "Our tests hardly cover such a crystal, and so don't give its error. r²SCAN has no unique form for spins that can tilt. On 60 random magnets with small cells, in the DFT code but with older PAW data and coarser k-meshes, the spin–orbit part in its multicollinear form, which we trust less, differed from the projected form's by a median of 21%, and had the other sign for 6. In the projected form, second variation came within 10% of self-consistent runs for 56 of the 58 of those that had both."}, "notes": ["Spin–orbit coupling is added to the collinear state by second variation. In r²SCAN the spin moments within atomic spheres are Mn ±3.18 μB. This calculation leaves out the U, so its moments and gap differ from the ground state's. Without spin–orbit coupling, and on a rough k-mesh, the gap is about 1.7 eV.", "None of the insulators with first-row d³ or high-spin d⁵ ions that we set against measurement had a measured anisotropy over 0.3 meV per magnetic atom. Where the calculated one was larger, PBE and r²SCAN have differed by as much as a factor of two or three.", "The anisotropy is for 0 K, and includes the dipolar energy. We haven't tested the orbital moments against measurements.", "The remaining notes are on the crystal's structure and ground state.", "A real form can lie above another if it is made at high pressure or temperature. DFT can also misrank two forms, as r²SCAN puts rutile above anatase, and hcp Co above bcc.", "In our tests on oxides, the gap in r²SCAN with a U missed measured ones by 0.5 eV on average, and was about as often too wide as too narrow.", "r²SCAN+U can choose the wrong magnetic order, or give one to a crystal that really has none."], "caution": "Some of these results are doubtful; see the notes after them.", "values": {"anisotropy_constant_MJ_per_m3": 2.75, "anisotropy_energy_meV_per_magnetic_atom": 0.63, "easy_axis": "[0.09 1 0]", "hard_axis": "[1 −0.03 0]", "direction_is_clear_of_the_known_error": null, "orbital_moments_μB": {"spins along [0.09 1 0]": {"Mn": -0.019}, "spins along c": {"Mn": 0.0}}}, "structure": {"origin_choice": 2, "cell": {"a": 2.81, "b": 4.575, "c": 5.731}, "sites": [["Li", "2a", 0.25, 0.25, 0.1169], ["Mn", "2a", 0.25, 0.25, 0.6354], ["O", "2b", 0.25, 0.75, 0.1402], ["O", "2b", 0.25, 0.75, 0.6]], "relaxed_in": "r²SCAN+U (U = 1.7 eV on Mn)", "starting_structure": "a measured one from the Crystallography Open Database"}, "measured": ["The measured direction of the moments is along the 4.6 Å axis, at 11 K, by neutron diffraction, on a powder (Greedan et al., Journal of Solid State Chemistry, 1997).", "A measured direction is that of the real order, which may not be the calculated one, and can change with temperature."], "ground_state": {"method": "r²SCAN+U", "program": "dft", "energy_above_hull_meV_per_atom": 10, "magnetic_order": "antiferromagnetic"}, "notes_on_the_results": {"notes": ["In the calculated order, spins are opposed in all of the Mn–Mn pairs at 2.81 Å and in half at 3.10 Å. The real crystal's pattern can be another.", "These values may be far off, even in sign, since it is an insulator whose Mn has 4 of one spin's d orbitals, and none of the other's, over 80% full.", "The easiest direction comes out as [0.09 1 0]. Spins along c cost 0.63 meV per magnetic atom more, and along [1 −0.03 0], the hardest, 0.69. The barrier between the first two is K = 2.75 MJ/m³. The order has less symmetry than the crystal, and these directions are for one of its domains.", "In meV per magnetic atom, the energy along c less that along [0.09 1 0] is made of +0.64 from spin–orbit coupling in second variation and +0.00 from the dipolar fields between the atoms (without a sample's shape). Half the change in each element's spin–orbit energy is Li +0.00, Mn +0.66, O −0.02. That splits what two elements cause together equally between them, and would add up to the first part if second order were exact.", "Orbital moments are means over a site's atoms, projected on orthogonalised (Löwdin) atomic orbitals, in second variation, and positive where parallel to the atom's spin.", "The dipolar part is summed over the spin density of the run without spin–orbit coupling. It leaves out each atom's field on itself, taking an atom to be all the points that lie nearest to it. With touching spheres as the atoms, it would be +0.02 meV per magnetic atom, in place of +0.00.", "In its projected form, r²SCAN sees the spin density only along the direction that is being tested, so a tilt of the spins away from that direction has no exchange field.", "The finest k-mesh has 600 points, with a smearing of 0.05 eV. The directions are compared by their free energies at that smearing. The PAW data and the cutoff, of 594 eV, are the defaults of the DFT code.", "The remaining notes are on the crystal's structure and ground state.", "The crystal lies 10 meV per atom above another structure of this formula, one built by analogy with a form of LiDyO₂, in space group P2_1/c."]}, "run_times": {"this_property": ["r²SCAN single point (16 atoms, 75 k-points, spin-polarised): 14 s on 4 vCPUs (Intel Xeon).", "NumPy and SciPy, dipolar sum over the spin density: 6 s on 4 vCPUs (Intel Xeon).", "r²SCAN single point with force-theorem magnetic anisotropy, continued from the converged state (16 atoms, 75 k-points, 600-point k-mesh for the non-self-consistent bands, spin-polarised): 3.4 min on 4 vCPUs (Intel Xeon).", "Together these used 15 vCPU-minutes."]}}